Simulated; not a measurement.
{"formula": "SbSiSe3", "space_group": "R-3", "property": "one free layer's structure and bands, and the energy to peel it off the crystal", "method": {"name": "r²SCAN+rVV10, with HSE06 for the gap that is marked so", "program": "dft", "known_error": "In our tests its exfoliation energies lay within the wide scatter of measurements for three crystals and 35% under the one measurement for a fourth, the gaps of 11 monolayers were on average a fifth narrower than tunnelling spectra give on a substrate (which itself narrows them), and the ionisation energies of three dichalcogenides were within 0.15 eV of the usual values on a substrate, so that with the narrow gaps their affinities came out 0.4 to 0.6 eV too large, while wide-gap BN's ionisation energy was 1.5 eV too small. Those tests were all without HSE06."}, "notes": ["The layer's other figures leave out spin–orbit coupling.", "The shortest contact between the crystal's layers is Se–Se.", "The layer was relaxed with about 14 Å of vacuum between its images, keeping its symmetry, and wasn't tested for distortions or unstable vibrations. Its cell is converged to about 0.3% by its stress, with any steps made between relaxations in fixed cells.", "The space group and the ground state are the bulk crystal's, as are the sizes of the errors in the later notes, though their warnings about the method hold for the layer too.", "The remaining notes are on the crystal's structure and ground state.", "Without spin–orbit coupling, a narrow gap in r²SCAN+rVV10 of a compound of Sb, Te, Hg or Tl can be too wide as well as too narrow."], "caution": "Some of these results are doubtful; see the notes after them.", "values": {"exfoliation_energy_meV_per_Å2": 16.4, "exfoliation_energy_meV_per_atom": 64, "layer_band_gap_eV": 1.42, "layer_gap_is_direct": false, "layer_least_direct_gap_eV": 1.84, "layer_valence_top_at": "a point 0.6 of the way from Γ to M", "layer_conduction_bottom_at": "Γ", "layer_band_gap_hse06_eV": 1.7, "layer_band_gap_with_spin_orbit_eV": 1.34, "layer_ionisation_energy_eV": 5.58, "layer_electron_affinity_eV": 4.16, "layer_magnetic_order": "none", "layer_thickness_between_outermost_nuclei_Å": 3.69, "layer_strain_when_freed_percent": -0.2, "layer_spacing_in_the_crystal_Å": 6.79, "shortest_contact_between_layers_Å": 3.81}, "structure": {"free_layer": {"layer_group_in_its_standard_setting": "p-31m", "cell": {"a": 6.687, "b": 6.687, "gamma": 120.0}, "columns": ["element", "x", "y", "height_Å"], "atoms": [["Sb", 0.3333, 0.6667, 0.0], ["Sb", 0.6667, 0.3333, 0.0], ["Si", 0.0, 0.0, -1.141], ["Si", 0.0, 0.0, 1.141], ["Se", 0.0, 0.6746, -1.843], ["Se", 0.3254, 0.3254, -1.843], ["Se", 0.6746, 0.0, -1.843], ["Se", 0.0, 0.3254, 1.843], ["Se", 0.3254, 0.0, 1.843], ["Se", 0.6746, 0.6746, 1.843]], "relaxed_in": "r²SCAN+rVV10"}, "bulk_crystal": {"cell": {"a": 6.701, "c": 20.375}, "sites": [["Sb", "6c", 0, 0, 0.1664], ["Si", "6c", 0, 0, 0.4439], ["Se", "18f", 0.0004, 0.3259, 0.5902]], "relaxed_in": "r²SCAN+rVV10", "starting_structure": "a guess, made by putting other elements into a known structure and scaling its cell"}}, "ground_state": {"method": "r²SCAN+rVV10", "program": "dft", "energy_above_hull_meV_per_atom": 24, "magnetic_order": "none"}, "notes_on_the_results": {"notes": ["Where the edges lie is less sure than the gap, since other valleys may come close.", "In HSE06, by the DFT code, at the same positions and without spin–orbit coupling, the layer's gap is 1.70 eV, indirect by 0.44 eV. The crystal's gap in HSE06 is 0.98 eV.", "In the DFT code's r²SCAN+rVV10, the layer's gap is 1.34 eV with spin–orbit coupling and 1.42 eV without."]}, "run_times": {"this_property": ["r²SCAN+rVV10 single point, 6 runs (10 atoms): from 14 s (150 k-points) to 48 s (12 k-points, cell with vacuum) on 4 vCPUs, summing to 2.9 min.", "r²SCAN+rVV10 single point, 2 runs (10 atoms, 150 k-points): 10 to 16 s each on 16 vCPUs.", "r²SCAN+rVV10 relaxation in a fixed cell, 3 runs (10 atoms, 25 k-points, cell with vacuum, 4 steps): 17 to 32 s each on 16 vCPUs, summing to 77 s.", "r²SCAN+rVV10 single point with band energies, 8 runs (10 atoms, cell with vacuum): from 7 s (16 k-points, bands at 21 k-points) to 16 s (12 k-points, bands at 31 k-points) on 16 vCPUs (AMD EPYC), summing to 98 s.", "HSE06 single point with band energies (10 atoms, 32 k-points, bands at 4 k-points, cell with vacuum): 88 s on 32 vCPUs (AMD EPYC).", "HSE06 single point with band energies (10 atoms, 4×4×4 k-mesh, bands at 1 k-point): 40 s on 16 vCPUs (AMD EPYC).", "r²SCAN+rVV10+SOC single point with band energies (10 atoms, 12 k-points, bands at 11 k-points, cell with vacuum): 67 s on 16 vCPUs (Intel Xeon).", "Together these used 2.3 vCPU-hours."]}}